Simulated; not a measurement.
{"formula": "BaCoOS", "space_group": "Cmcm", "property": "band gap and magnetic moments under pressure", "method": {"name": "r²SCAN, from cells of slightly less and more volume with the shape and atoms relaxed, at 0 K", "program": "dft", "known_error": "In our tests of r²SCAN on nine mostly stiff crystals without moments, the gap's dE/d ln V was on average 1.0 eV from the measured one and its dE/dP 7 meV per GPa, though a soft crystal's error per GPa can be many times that, and those tests say nothing of a magnet's slopes."}, "notes": ["The remaining notes are on the crystal's structure and ground state.", "r²SCAN can choose the wrong magnetic order, or give one to a crystal that really has none.", "r²SCAN puts the magnetic metals Cr, Fe and Co too low in energy beside many of their compounds, so this crystal's energy above the hull may be too high."], "caution": "The crystal's structure or ground state is in some doubt; see the notes after the results.", "structure": {"cell": {"a": 3.961, "b": 12.708, "c": 6.089}, "sites": [["Ba", "4c", 0, 0.386, 0.25], ["Co", "4c", 0, 0.0939, 0.25], ["O", "4a", 0, 0, 0], ["S", "4c", 0, 0.6874, 0.25]], "relaxed_in": "r²SCAN", "starting_structure": "a calculated one from the Materials Project"}, "values": {"gap_slope_with_pressure_meV_per_GPa": -22.7, "gap_slope_with_log_volume_eV": 1.54, "least_direct_gap_slope_with_log_volume_eV": 1.58, "log_moment_slope_with_log_volume": 0.24, "hydrostatic_bulk_modulus_GPa": 67.8}, "ground_state": {"method": "r²SCAN", "program": "dft", "energy_above_hull_meV_per_atom": 15, "band_gap_eV": 1.3, "magnetic_order": "antiferromagnetic"}, "notes_on_the_results": {"notes": ["With 2% less and more volume (steps of 0.02 in ln V), and the shape and atoms relaxed, in the same magnetic order, the pressure changes by +1.42 and −1.29 GPa, which is a bulk modulus of 67.8 GPa. Each 1% of volume changes a by 0.30%, b by 0.38% and c by 0.32%.", "The r²SCAN gap changes by −32 meV when squeezed and by +30 meV when stretched, so dE/d ln V is 1.54 eV and dE/dP is −22.7 meV per GPa.", "The least direct gap changes by −33 meV when squeezed and by +30 meV when stretched, so its dE/d ln V is 1.58 eV and its dE/dP is −23.4 meV per GPa.", "The integral of the spin density's size, which is 0.64 μB per atom, changes by −0.49% when squeezed and by +0.46% when stretched, so d ln m/d ln V is 0.24.", "The remaining notes are on the crystal's structure and ground state.", "Without a U, the gap in r²SCAN of a compound with moments on an open d shell can be several times too narrow."]}, "run_times": {"this_property": ["r²SCAN relaxation in a fixed cell, 7 runs (16 atoms, 120 k-points, spin-polarised): from 16 s (1 step) to 46 s (5 steps) on 16 vCPUs (AMD EPYC), summing to 3.1 min.", "r²SCAN single point with band energies, 3 runs (16 atoms, 120 k-points, bands at 53 k-points, spin-polarised): 22 to 30 s each on 16 vCPUs (AMD EPYC), summing to 82 s.", "Together these used 71 vCPU-minutes."]}}